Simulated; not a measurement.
{"formula": "ZnAuF5", "space_group": "P-1", "property": "infrared spectrum", "method": {"name": "r²SCAN, from the harmonic vibrations at Γ and the Born charges", "program": "dft", "known_error": "In our tests of r²SCAN on 200 measured infrared and Raman lines of 41 crystals, half of the frequencies were within 1.6% and nine in ten within 7%, soft ones worst, but no intensity was compared with a measurement."}, "notes": ["By symmetry, the optical modes are 6Ag, seen in Raman spectra alone; and 12Au, seen in infrared spectra alone.", "Only a few kinds of bond are examined in naming a mode's motion, so it may also stretch others.", "The lines are at their harmonic, transverse frequencies. Stability away from Γ wasn't calculated. Intensities are areas, averaged over directions and for a mole of the formula as it's written. A relative one has the largest as 100, and is null where symmetry forbids the line. Only the main shares of the kinetic energy are given.", "The values leave out spin–orbit coupling.", "The remaining notes are on the crystal's structure and ground state.", "In our tests on compounds of Rh, Ir, Pd, Pt or Au with oxygen or a halogen, the gap in r²SCAN was typically 30 to 50% narrower than HSE06's, which may itself be too wide."], "caution": "Some of these results are doubtful; see the notes after them.", "values": {"infrared_active_lines": 12, "strongest_line_cm-1": 553, "its_intensity_km_per_mol": 407, "total_intensity_km_per_mol": 1424, "highest_polar_longitudinal_frequency_cm-1": 644, "lines": [{"frequency_cm-1": 99, "symmetry": "Au", "relative_intensity": 1, "raman_active": false, "kinetic_energy": "Zn 60%, Au 25%, F 16%"}, {"frequency_cm-1": 125, "symmetry": "Ag", "relative_intensity": null, "raman_active": true, "kinetic_energy": "F 100%"}, {"frequency_cm-1": 127, "symmetry": "Au", "relative_intensity": 3, "raman_active": false, "kinetic_energy": "F 82%"}, {"frequency_cm-1": 142, "symmetry": "Ag", "relative_intensity": null, "raman_active": true, "kinetic_energy": "F 100%"}, {"frequency_cm-1": 146, "symmetry": "Au", "relative_intensity": 2, "raman_active": false, "kinetic_energy": "F 44%, Zn 35%, Au 21%"}, {"frequency_cm-1": 163, "symmetry": "Au", "relative_intensity": 35, "raman_active": false, "kinetic_energy": "F 50%, Zn 47%"}, {"frequency_cm-1": 171, "symmetry": "Au", "relative_intensity": 37, "raman_active": false, "kinetic_energy": "Zn 61%, F 34%"}, {"frequency_cm-1": 213, "symmetry": "Ag", "relative_intensity": null, "raman_active": true, "kinetic_energy": "F 100%"}, {"frequency_cm-1": 220, "symmetry": "Au", "relative_intensity": 10, "raman_active": false, "kinetic_energy": "F 83%, Au 15%"}, {"frequency_cm-1": 225, "symmetry": "Au", "relative_intensity": 2, "raman_active": false, "kinetic_energy": "F 90%"}, {"frequency_cm-1": 250, "symmetry": "Ag", "relative_intensity": null, "raman_active": true, "kinetic_energy": "F 100%"}, {"frequency_cm-1": 296, "symmetry": "Au", "relative_intensity": 5, "raman_active": false, "kinetic_energy": "F 83%", "motion": "stretches Zn–F"}, {"frequency_cm-1": 308, "symmetry": "Au", "relative_intensity": 13, "raman_active": false, "kinetic_energy": "F 86%", "motion": "stretches Zn–F"}, {"frequency_cm-1": 540, "symmetry": "Ag", "relative_intensity": null, "raman_active": true, "kinetic_energy": "F 100%", "motion": "stretches Au–F"}, {"frequency_cm-1": 553, "symmetry": "Au", "relative_intensity": 100, "raman_active": false, "kinetic_energy": "F 83%", "motion": "stretches Zn–F"}, {"frequency_cm-1": 575, "symmetry": "Au", "relative_intensity": 53, "raman_active": false, "kinetic_energy": "F 85%", "motion": "stretches Au–F and Zn–F"}, {"frequency_cm-1": 580, "symmetry": "Ag", "relative_intensity": null, "raman_active": true, "kinetic_energy": "F 100%", "motion": "stretches Au–F"}, {"frequency_cm-1": 588, "symmetry": "Au", "relative_intensity": 88, "raman_active": false, "kinetic_energy": "F 85%", "motion": "stretches Au–F"}]}, "structure": {"cell": {"a": 3.826, "b": 4.987, "c": 5.479, "alpha": 91.11, "beta": 98.07, "gamma": 109.31}, "sites": [["Zn", "1a", 0, 0, 0], ["Au", "1g", 0, 0.5, 0.5], ["F", "1d", 0.5, 0, 0], ["F", "2i", 0.1414, 0.3699, 0.8165], ["F", "2i", 0.1875, 0.2345, 0.3429]], "relaxed_in": "r²SCAN", "starting_structure": "a calculated one, made by putting other elements into a structure from the Materials Project or the Crystallography Open Database and relaxing it with the learned potential PET-OMat"}, "ground_state": {"method": "r²SCAN", "program": "dft", "energy_above_hull_meV_per_atom": 11, "magnetic_order": "none"}, "notes_on_the_results": {"notes": ["The second strongest line, at 588 cm⁻¹, is 88% as strong as the strongest, so a small error could make them change places.", "The Born charges, as means over directions and each element's atoms, are 2.53 for Zn, 2.32 for Au and −0.97 for F. A line's dipole needn't follow from the mean Born charges, since their principal values run from 1.01 to 3.07 for Au and from −1.94 to −0.37 for F."]}, "run_times": {"this_property": ["r²SCAN DFPT Γ-point phonons, permittivity and Born charges with their ground state (7 atoms, 168 k-points, further k-points of its own for the field's response): 34 s on 16 vCPUs (AMD EPYC)."]}}